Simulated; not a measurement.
{"formula": "Mg2Te2O7", "space_group": "Cm", "property": "point defect", "of": {"defect": "N on O's site", "site": ["O", "2a", 0.0524, 0, 0.3054]}, "method": {"name": "r²SCAN supercell at one k-point, searched from several starting structures in PBEsol, corrected for its size, and set against HSE06's band edges", "program": "VASP 6.6.1, with our DFT code for the band edges and the permittivity, and pydefect 0.10.1 for the correction", "known_error": "Twenty-four acceptors' levels were 0.26 eV from measured ones on average, and mostly too deep; formation energies were 0.5 eV off for Schottky and Frenkel pairs, nearly all in halides, and a like calculation of neutral oxygen vacancies was 0.8 eV off."}, "notes": ["Only the nearest neighbours are listed, so longer bonds may be left out.", "The remaining notes are on the crystal's structure and ground state.", "The gap in r²SCAN is typically 20 to 30% too narrow, by our tests."], "caution": "Some of these results are doubtful; see the notes after them.", "values": {"stable_charges": null, "transition_levels": null, "formation_energy_with_fermi_level_at_valence_band_top_eV": null, "formation_energy_with_fermi_level_in_mid_gap_eV": null}, "structure": {"cell": {"a": 6.773, "b": 8.132, "c": 5.298, "beta": 96.07}, "sites": [["Mg", "4b", 0, 0.1984, 0], ["Te", "2a", 0.2654, 0, 0.567], ["Te", "2a", 0.7218, 0, 0.371], ["O", "2a", 0.0524, 0, 0.3054], ["O", "2a", 0.0801, 0, 0.8094], ["O", "2a", 0.4293, 0, 0.2801], ["O", "4b", 0.2349, 0.3285, 0.1356], ["O", "4b", 0.386, 0.1922, 0.6793]], "relaxed_in": "r²SCAN", "starting_structure": "a calculated one from the Alexandria database"}, "ground_state": {"method": "r²SCAN", "program": "our DFT code", "energy_above_hull_meV_per_atom": 59, "magnetic_order": "none"}, "notes_on_the_results": {"notes": ["Charges from +3 to −1 were calculated, in a supercell of 66 atoms whose images lie 9.7 Å apart. There, at one mean-value k-point, away from Γ, VASP relaxed 18 defect structures with PBEsol, and then, with r²SCAN, the best at each charge that the defect held. A relaxation stops, often at its first step in the second functional, once it is predicted to gain under 4 meV more in the first or 8 meV in the second, and that gain is counted. One that runs out of steps may have up to 50 meV left. The size correction (after Kumagai and Oba) uses a static permittivity of 6.9 to 15.8 by axis. Of three sites it is on the one that is lowest at a charge of −1, by 0.70 and 1.09 eV in PBEsol. Its other charges were started only there, and on another site its levels may differ. Of the five sites that O has, only three were calculated.", "The band edges are HSE06's, by our DFT code, 4.5 eV apart. Aligned by the mean electrostatic potential, HSE06's valence-band top lies 0.63 eV below r²SCAN's, and its conduction-band bottom 0.38 eV above r²SCAN's, whose gap is 3.48 eV with the supercell's settings. These values leave out spin–orbit coupling, which hardly changes the ground state's gap. Unless it is said below, a deep level stays put while those edges move, so its depth changes by that edge's shift.", "The defect's levels aren't settled, since at a charge of +1 a run didn't finish or didn't settle.", "The study goes on without counting those runs of the defect, so none of the numbers below is settled. As the Fermi level rises through the gap, the defect's charge goes from +3 to 0, then −1. (+3/0) lies 1.77 eV above the valence-band top and 2.72 eV below the conduction-band bottom. It takes more than one electron at once (negative U), and there the charge +2 lies 0.19 eV higher and +1 lies 0.95 eV higher. (0/−1) lies 1.82 eV above the valence-band top and 2.67 eV below the conduction-band bottom. A missing state could only deepen the acceptor level.", "At a charge of −1, it has 2 Te at 1.91 to 2.07 Å and 2 Mg at 2.21 Å, where O had 2 Te at 1.89 to 2.30 Å and 2 Mg at 2.29 Å. At a charge of 0, with one unpaired electron and 55% of the atoms' spin on one N, it has 2 Te at 1.95 to 2.19 Å and 2 Mg at 2.34 Å, where O had 2 Te at 1.89 to 2.30 Å and 2 Mg at 2.29 Å. At a charge of +3, it has 2 O at 1.22 to 1.30 Å, where O had 2 Te at 1.89 to 2.30 Å and 2 Mg at 2.29 Å (of which 2 Mg are now 2.50 to 2.95 Å away and 2 Te are now 2.88 to 3.70 Å away), and lies 1.6 Å off the site, and one O atom has moved 1.1 Å off its site.", "Formation energy, not settled: 4.04 eV with the Fermi level in mid-gap (−0.83 eV at the valence-band top and 1.80 eV at the conduction-band bottom), with chemical potentials, counted from the elements at 0 K, of −1.03 eV for N and −0.98 eV for O, in equilibrium with N₂ gas at 1000 K and 1 bar, solid MgTeO₄ from the Materials Project, solid Mg₃TeO₆ from the Materials Project and solid Mg₂Te₃O₈ from the Materials Project. By these energies the crystal can't form from O₂ at 1000 K and 1 bar (−1.10 eV for O), so, of the growths that its competing phases allow, the one that needs the least of that gas is taken, whether or not it is the best. Where the energy is below zero, the defect would form until it had moved the Fermi level. These energies put the crystal 59 meV per atom above its competing phases of other formulas, so it is taken as level with them, which narrows the chemical potentials' range or fixes them.", "At a charge of 0 the defect can capture an electron from the conduction-band bottom, which frees 2.67 eV. Its luminescence isn't settled, since its levels aren't, so these numbers are only for information. The atoms then move, by 3.6 amu^½ Å in mass-weighted distance, and give 1.13 eV to phonons, so the emission peaks at 1.54 eV. Of that relaxation, 0.38 eV is the correction for the cell's size, mostly for the ions' polarisation beyond it. The motion and its forces are only those within the cell. By the forces that set off that motion, the phonons' mean energy is 52 meV, and so the Huang–Rhys factor is 22. That makes the band 0.57 eV wide at half its height in the cold, and 0.65 eV at 300 K. The two states' parabolas cross 0.53 eV up, which is the classical barrier to capture without light. Any error in HSE06's gap passes into these energies.", "At a charge of +1 at least one starting structure didn't settle, or rearranged the whole cell, and is left out."]}, "run_times": {"this_property": ["Our DFT code, r²SCAN single point (11 atoms, 75 k-points): 12 s on 4 vCPUs (Intel Xeon).", "Our DFT code, HSE06 single point with band energies (11 atoms, 42 k-points, bands at 1 k-point): 25 s on 16 vCPUs (AMD EPYC).", "Our DFT code, r²SCAN single point with band energies (11 atoms, 144 k-points, bands at 4 k-points): 15 s on 4 vCPUs (Intel Xeon).", "Our DFT code, r²SCAN DFPT Γ-point phonons, permittivity and Born charges with their ground state (11 atoms, 75 k-points, further k-points of its own for the field's response): 18 s on 16 vCPUs (AMD EPYC).", "pydefect, finite-size charge corrections, 20 runs: 2 to 4 s each on 4 vCPUs, summing to 48 s.", "Its runs, timed or not, include those on the perfect crystal, and any on an element, but not those behind its hull of competing phases."]}}